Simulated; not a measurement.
{"formula": "Li16Ta2ON8", "space_group": "R-3", "property": "spin–orbit splittings at the band edges", "method": {"name": "r²SCAN with spin–orbit coupling", "program": "dft", "known_error": "In our tests on 11 semiconductors with no atom heavier than tellurium, r²SCAN's split-off energies were typically 5% under the measured ones (in Carrier and Wei, arXiv:cond-mat/0403409), while its gaps are usually too narrow, and its spin splittings have had only one test against measurement (Sakano et al., arXiv:1205.3005)."}, "notes": ["The bands, and so the gap, were made self-consistent with spin–orbit coupling, with no atom moved.", "The crystal has an inversion, which with time reversal keeps every level twofold, so no band's spins are split.", "Coordinates of k are in the reciprocal axes of the conventional cell.", "The remaining notes are on the crystal's structure and ground state.", "The gap in r²SCAN is typically 20 to 30% too narrow, by our tests."], "values": {"r²SCAN_gap_without_the_coupling_eV": 3.95, "r²SCAN_gap_with_the_coupling_eV": 3.94, "valence_top_at": "near k = (0.5, −0.22, 1.39)", "conduction_bottom_at": "zone-boundary point k = (0, 0.5, 1)", "valence_spin_splitting_meV": 0, "valence_spin_splitting_coefficient_α_eV_Å": 0, "conduction_spin_splitting_meV": 0, "conduction_spin_splitting_coefficient_α_eV_Å": 0}, "structure": {"cell": {"a": 5.939, "c": 25.298}, "sites": [["Li", "6c", 0, 0, 0.0775], ["Li", "6c", 0, 0, 0.4174], ["Li", "18f", 0.0076, 0.3676, 0.3097], ["Li", "18f", 0.0239, 0.3898, 0.8085], ["Ta", "6c", 0, 0, 0.2494], ["O", "3a", 0, 0, 0], ["N", "6c", 0, 0, 0.3265], ["N", "18f", 0.0011, 0.3119, 0.2246]], "relaxed_in": "r²SCAN", "starting_structure": "a calculated one from the Materials Project"}, "ground_state": {"method": "r²SCAN", "program": "dft", "energy_above_hull_meV_per_atom": 0, "magnetic_order": "none"}, "notes_on_the_results": {"notes": ["Without the coupling, neither edge is a threefold level that lies clear of the other bands, so no split-off energy is given."]}, "run_times": {"this_property": ["r²SCAN+SOC single point with band energies (27 atoms, 49 k-points, with a search for the band edges over many further k-points): 15 s on 16 vCPUs (AMD EPYC)."]}}